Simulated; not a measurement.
{"formula": "Li3SmSb2", "space_group": "P-3m1", "property": "point defect", "of": {"defect": "interstitial Li"}, "method": {"name": "r²SCAN supercell at one k-point, searched from several starting structures in PBEsol, corrected for its size, and set against HSE06's band edges", "program": "VASP 6.6.1, with our DFT code for the band edges and the permittivity, and pydefect 0.10.1 for the correction", "known_error": "This sort of defect wasn't checked systematically, but donors' levels deeper than 0.1 eV were 0.4 eV from measured ones on average, and anion vacancies' 0.6 eV; formation energies were 0.5 eV off for Schottky and Frenkel pairs, nearly all in halides, and a like calculation of neutral oxygen vacancies was 0.8 eV off; those tests had no host whose gap r²SCAN closes."}, "notes": ["Charges from +1 to −1 were calculated, in a supercell of 54 atoms whose images lie 10.7 Å apart. There, at one mean-value k-point, away from Γ, VASP relaxed six defect structures with PBEsol, and then, with r²SCAN, the best at each charge that the defect held. A relaxation stops, often at its first step in the second functional, once it is predicted to gain under 4 meV more in the first or 8 meV in the second, and that gain is counted. One that runs out of steps may have up to 50 meV left. The size correction (after Kumagai and Oba) uses a static permittivity of 26 to 29 by axis, from our DFT code's perturbation theory with r²SCAN. That functional gives this crystal next to no gap, so the permittivity is a rough one, from a coarse k-mesh that avoids the points of high symmetry, and with the response to a field in HSE06.", "The remaining notes are on the crystal's structure and ground state.", "Sm is calculated as trivalent, with its 4f electrons held in the core, so their moment and levels are left out. Its PAW file is pslibrary's, regenerated with an added f projector that was set by agreement with VASP.", "The ground state's values with spin–orbit coupling are our DFT code's without it, plus the changes that VASP finds in r²SCAN, since our DFT code can't add it with our PAW files that hold 4f electrons in the core."], "caution": "The crystal's structure or ground state is in some doubt; see the notes after the results.", "structure": {"cell": {"a": 4.567, "c": 7.279}, "sites": [["Li", "1a", 0, 0, 0], ["Li", "2d", "1/3", "2/3", 0.1463], ["Sm", "1b", 0, 0, 0.5], ["Sb", "2d", "1/3", "2/3", 0.7526]], "relaxed_in": "r²SCAN", "starting_structure": "a calculated one from the Materials Project"}, "values": {"stable_charges": [1, 0], "transition_levels": [{"charges": "+1/0", "above_valence_band_eV": 0.07, "below_conduction_band_eV": 0.0, "kind": "shallow donor"}], "formation_energy_with_fermi_level_at_valence_band_top_eV": {"+1": 0.54, "0": 0.61}, "formation_energy_with_fermi_level_in_mid_gap_eV": 0.58, "growth_for_these_energies": {"favours_the_defect": "most", "chemical_potentials_from_elements_at_0_K_eV": {"Li": -0.1}, "in_equilibrium_with": ["solid Li₃Sb from the Materials Project", "solid LiSmSb from OQMD"]}, "opposite_growth": {"chemical_potentials_from_elements_at_0_K_eV": {"Li": -1.01}, "in_equilibrium_with": ["solid LiSmSb₂ from OQMD"], "adds_to_formation_energy_eV": 0.91}}, "ground_state": {"method": "r²SCAN", "program": "our DFT code", "energy_above_hull_meV_per_atom": 0, "magnetic_order_without_4f_moments": "none"}, "notes_on_the_results": {"notes": ["Aligned by the mean electrostatic potential, HSE06's valence-band top lies 0.13 eV below r²SCAN's, and its conduction-band bottom 0.01 eV below r²SCAN's, whose bands overlap by 0.04 eV with the supercell's settings. Since its bands meet or nearly do, r²SCAN's edges needn't be the same states as HSE06's, so whatever rests on them is rough. Spin–orbit coupling is left out, and may narrow that gap by up to a few tenths of an eV. The 4f electrons of Sm are held in the core, so any band edge, level or trapping that they would bring is left out. Unless it is said below, a deep level stays put while those edges move, so its depth changes by that edge's shift.", "The level (+1/0) is shallow: no deeper state of its electron was found by a search that began in PBEsol, and a hydrogen-like model with a calculated band mass of 0.29 free-electron masses binds it by under 0.01 eV.", "At a charge of +1, it has 1 Li at 2.26 Å, 1 Sb at 2.62 Å and 3 Sm at 2.93 Å.", "From its element at 0 K, whatever else that would form, it costs 0.10 eV less.", "The level (+1/0) lies so near the valence-band top that the charge +1 may not be stable. Only its likeliest places were calculated, so a lower one may have been missed. With so narrow a gap in r²SCAN the bands are far from parabolic, so the band mass is rough, and so is a shallow level's depth. Only the nearest neighbours are listed, so longer bonds may be left out.", "The remaining notes are on the crystal's structure and ground state.", "The ground state's bands, in r²SCAN, touch or overlap only slightly, and that functional can close a real gap."]}, "run_times": {"this_property": ["Our DFT code, r²SCAN single point, 2 runs (6 atoms): 6 s (100 k-points) and 9 s (320 k-points) on 4 vCPUs (Intel Xeon).", "Our DFT code, HSE06 single point (6 atoms, 144 k-points): 17 s on 16 vCPUs (AMD EPYC).", "Our DFT code, r²SCAN single point with band energies (6 atoms, 196 k-points, bands at 4 k-points): 7 s on 4 vCPUs (Intel Xeon).", "Our DFT code, r²SCAN DFPT permittivity and Born charges with their ground state, stopped by an error (6 atoms, 75 k-points): 41 s on 16 vCPUs (Intel Xeon).", "Our DFT code, HSE06 DFPT permittivity and Born charges with their ground state (6 atoms, 75 k-points): 8.2 min on 16 vCPUs (AMD EPYC).", "Our DFT code, r²SCAN DFPT Γ-point phonons with their ground state (6 atoms, 75 k-points): 5.8 min on 4 vCPUs (Intel Xeon).", "pydefect, finite-size charge corrections, 6 runs: 2 to 3 s each on 4 vCPUs (AMD EPYC), summing to 15 s.", "Its runs, timed or not, include those on the perfect crystal, and any on an element, but not those behind its hull of competing phases."]}}